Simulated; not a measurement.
{"formula": "Tl2CuNiF6", "space_group": "P4/mmm", "property": "magnetic ordering temperature, exchange couplings and magnons", "method": {"name": "r²SCAN+U (U = 3 eV on Cu and 2.4 eV on Ni) fit to collinear orders' energies, with a classical Monte Carlo", "program": "The DFT code and UppASD 6.0.2", "known_error": "On oxides and fluorides with a U it was mostly too low, and came within a quarter of the measured ordering temperature for 7 of 9 in our first test but only 1 of 11 in a second, where it gave 0.1 to 2 times the measured one, and it was far too high for a ferromagnetic iodide."}, "notes": ["The couplings are from the energies of collinear orders, with the relaxed crystal held. 14 runs were made, in cells of up to 20 atoms. The k-meshes have 64 to 128 points.", "The Curie–Weiss temperature is much rougher than an ordering temperature, and can have the wrong sign where couplings compete.", "With a U the couplings and magnons may still be too strong. Classical spins order too low, which can hide that in the temperature.", "The values leave out spin–orbit coupling.", "The remaining notes are on the crystal's structure and ground state.", "In our tests on five chlorides and bromides, the gap in r²SCAN with a U was up to 1.5 eV too narrow. We have tested no fluoride, whose gap may be several eV too narrow.", "r²SCAN+U can choose the wrong magnetic order, or give one to a crystal that really has none.", "Where Cu is beyond divalent, the gap and the moments can be false: r²SCAN with a U gave both to LaCuO₃, whose films are paramagnetic metals (Wang et al., arXiv:2504.07369, 2025)."], "structure": {"cell": {"a": 4.009, "c": 8.578}, "sites": [["Tl", "2g", 0, 0, 0.2574], ["Cu", "1c", 0.5, 0.5, 0], ["Ni", "1d", 0.5, 0.5, 0.5], ["F", "2e", 0, 0.5, 0.5], ["F", "2f", 0, 0.5, 0], ["F", "2h", 0.5, 0.5, 0.2615]], "relaxed_in": "r²SCAN+U (U = 3 eV on Cu and 2.4 eV on Ni)", "starting_structure": "a calculated one, made by putting other elements into a structure from the Materials Project or the Crystallography Open Database and relaxing it with the learned potential PET-OMat"}, "values": {"neel_temperature_K": null}, "ground_state": {"method": "r²SCAN+U", "program": "dft", "energy_above_hull_meV_per_atom": 22, "magnetic_order": "antiferromagnetic"}, "notes_on_the_results": {"notes": ["Without a U, this fit gave KCuF₃ five times its measured temperature, so with spins on Cu none of the figures below is given as a value.", "They are fitted to E = −Σ J e·e over pairs of unit vectors, so a positive J favours parallel spins. There are 7 couplings, out to 7.1 Å, which take in those of longer bonds. Of the couplings, 1 is too small to tell from none, and taken as none. The fit misses the energies by 0.08 meV per spin, where those energies span 49 meV per spin. The spins are Cu 1.0 and Ni 2.0 μB, by the orders' net moments.", "The chief couplings in meV, each with the first atom's number of such neighbours and how their spins lie: Cu–Cu −11.6 (4 at 4.01 Å, opposed), −1.0 (4 at 5.67 Å, parallel); Ni–Ni −11.8 (4 at 4.01 Å, opposed), −0.14 (4 at 5.67 Å, parallel); Cu–Ni +0.49 (2 at 4.29 Å, parallel), −0.23 (8 at 5.87 Å, opposed).", "All of one atom's couplings add up to: Cu +45.2, Ni +49.4 meV. In such a sum each counts as positive where it favours this order. In the model, parallel spins lie 49 meV per spin above this order, with the structure held.", "In the model this order is stable against every small turn, so no spiral, canting or other order lies lower.", "In a classical Monte Carlo (UppASD) it orders at 111 K, against 186 K in mean field. The Curie–Weiss temperature is −189 K for these classical spins.", "Magnons, by UppASD's linear spin-wave theory without anisotropy: their band is 90 meV wide, and long waves travel at 25 km/s in the fastest direction and 9.7 in the slowest.", "With the same couplings, quantum spins that all had one S would have mean-field and Curie–Weiss temperatures (S + 1)/S times as large as these classical ones. But the model's moments differ in size, and if the real spins do too, no such factor holds."]}, "run_times": {"this_property": ["r²SCAN+U single point, 14 runs (spin-polarised): from 17 s (10 atoms, 128 k-points) to 65 s (20 atoms, 72 k-points) on 4 vCPUs (Intel Xeon), summing to 8.8 min.", "UppASD, classical Heisenberg Monte Carlo temperature scan with the model's ground state and spin waves (4 spins and 36 couplings per cell, supercells of some thousands of spins): 23 s on 16 vCPUs (AMD EPYC).", "Together these used 42 vCPU-minutes."]}}